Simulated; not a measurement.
{"formula": "BaEr2CoO5", "space_group": "Pnma", "property": "altermagnetism and spin splitting", "method": {"name": "r²SCAN+U (U = 2.3 eV on Co)", "program": "our DFT code", "known_error": "Its classing of a given order agreed with a second analysis for all 137 antiferromagnets in our tests, so it is as sure as the calculated order and structure."}, "notes": ["In the calculated order, spins are opposed in half of the Co–Co pairs at 5.09 Å and in half at 5.41 Å. The real crystal's pattern can be another.", "The class leaves out the moments of the 4f electrons that are held in the core, and so holds only while those have no order of their own.", "The remaining notes are on the crystal's structure and ground state.", "Er is calculated as trivalent, with its 4f electrons held in the core, so their moment and levels are left out. Its PAW file is pslibrary's, regenerated with an added f projector that was set by agreement with VASP.", "In our tests on oxides, the gap in r²SCAN with a U missed measured ones by 0.5 eV on average, and was about as often too wide as too narrow.", "r²SCAN+U can choose the wrong magnetic order, or give one to a crystal that really has none."], "structure": {"cell": {"a": 12.181, "b": 5.672, "c": 7.003}, "sites": [["Ba", "4c", 0.0994, 0.25, 0.0791], ["Er", "4c", 0.2083, 0.25, 0.6213], ["Er", "4c", 0.4257, 0.25, 0.9018], ["Co", "4c", 0.3468, 0.25, 0.307], ["O", "4c", 0.3973, 0.25, 0.5783], ["O", "8d", 0.0654, 0.5022, 0.6659], ["O", "8d", 0.2246, 0.4997, 0.3628]], "relaxed_in": "r²SCAN+U (U = 2.3 eV on Co)", "starting_structure": "a measured one from the Crystallography Open Database"}, "values": {"is_altermagnet_without_4f_moments": false, "largest_spin_moment_within_a_sphere_without_4f_moments_μB": 2.49, "best_other_order_less_best_altermagnet_meV_per_magnetic_atom": -1.0}, "ground_state": {"method": "r²SCAN+U", "program": "our DFT code", "energy_above_hull_meV_per_atom": 0, "magnetic_order_without_4f_moments": "antiferromagnetic"}, "notes_on_the_results": {"notes": ["It isn't an altermagnet, since a translation takes one spin's atoms to the other's, which makes the two spins' bands the same at every k-point. Of the orders that were searched, the best altermagnet lies 1 meV per Co higher. That compares the best order of each sort on the structure and k-points of the search's rougher runs, and so leaves out what each gains by relaxing."]}}